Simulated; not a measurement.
{"fragment": "HCl", "formula": "HCl", "face": "NiSi(111)", "about": "Part of a network of reactions for the thermal atomic layer deposition of NiSi on itself. The slab was cut from the crystal at rev-vdW-DF2's lattice (a = 5.156, b = 3.364, c = 5.600 Å), and is 8.2 Å thick, with its lowest 57% of atoms held and Ni and Si outermost. In rev-vdW-DF2 it had the lowest surface energy, by only 1 to 3%, of 39 endings of 9 low-index faces that aren't polar, each in its smallest cell, at chemical potentials midway between those of the film's equilibria with its two neighbouring solids. In rev-vdW-DF2's tests of this slab with Cl, CO and an adatom, a finer k-mesh than the energies' moved an energy of adsorption by up to 0.01 eV (0.8%), a wider cell (where the site was the same) by 0.009 eV (0.7%), and more held layers by 0.03 eV (2.3%), where the percentages are of those energies' mean size.", "method": "Plane-wave PAW DFT. rev-vdW-DF2 made the structures and vibrations, from starts that learned potentials proposed, and r²SCAN+rVV10, optB88-vdW and RPBE are single points on those structures. optB88-vdW is close kin to rev-vdW-DF2, so their agreement shows little, and RPBE has no dispersion, so it binds large fragments too weakly. A star marks what is adsorbed. Each fragment is alone in its cell on a clean face, where a film that grows is crowded and rough. Energies are electronic, with no zero-point energy unless they say so. The slab is Ni42Si48, with its lowest 51 atoms held, in a cell of 1.16 nm² by 25 Å, with a dipole correction. Its k-mesh is 2×2 shifted for structures and 3×3 shifted for energies, which are extrapolated from a Gaussian smearing of 0.2 eV. Each energy had a search for lower electronic states. rev-vdW-DF2's also tested for a magnet, and the other methods have spin only where it found one. Free molecules and solids were relaxed in rev-vdW-DF2 too, in cells and meshes of their own, and each method has one cutoff for them and the slab. Atoms count as bonded within 1.22 times the sum of their covalent radii plus 0.1 Å, and hollows of different stacking aren't told apart. Wavenumbers are with the slab held still, so by the reduced mass the stretch of a bond to one of its atoms is too low, by up to about half where that atom is much the lighter.", "search": "The learned potential PET-MAD relaxed 32 starts, which were made by docking it at random sites. It then tried 16 changes to the lowest. Another learned potential relaxed 48 more starts. DFT relaxed 5 of the proposed structures.", "known_errors": ["Against 9 binding energies of H, O and small molecules on Ru, Rh and Ir, derived from measurements, the mean absolute error was 0.33 eV (29% of the mean size) in rev-vdW-DF2, 0.49 (43%) in r²SCAN+rVV10, 0.33 (29%) in optB88-vdW and 0.29 (25%) in RPBE. In rev-vdW-DF2, all of them were too strong. RPBE's error is mostly that of NH₃ and two alkanes, which it binds too weakly or not at all. In rev-vdW-DF2, 7 differences between them of over 0.2 eV (0.61 on average) were 25% off, and 100% had the right sign. So rev-vdW-DF2 missed our pass mark (0.2 eV and 25%, with differences under 50% off and 85% right in sign). Trends between faces are barely tested. No measured case had a halogen, a precursor or a large ligand, or was on Mo or a compound.", "A random 75 early fragments were searched again, about three times as hard and from another seed. In rev-vdW-DF2 that found a state over 0.1 eV lower (3% of a mean formation energy) in 6 of them, by at most 0.8 eV. The larger ones among them had had about 50 to 65 starts on PET-MAD, where later ones have 112."], "first_starts_that_became_something_else_on_PET-MAD": {"Cl* + H*": 6}, "adsorption_energy_eV": {"reaction": "HCl(g) → HCl*", "rev-vdW-DF2": -0.28, "r²SCAN+rVV10": -0.29, "optB88-vdW": -0.31, "RPBE": 0.04, "range": "0.35 eV, 152% of their mean size (0.03 eV without RPBE)", "signs": "differ, but only by RPBE's"}, "desorption": {"about": "Whole, by detailed balance with an ideal gas, assuming that every collision sticks with no barrier, on 15 sites a nm². It may react sooner. The adsorbate's atoms vibrate harmonically on a rigid slab, with imaginary modes and those under 50 cm⁻¹ raised to that, which understates the entropy of what is loosely bound.", "°C": [200, 300, 400], "rev-vdW-DF2_zero_point_change_on_adsorbing_eV": 0.02, "free_energy_of_adsorption_at_10_Pa_eV": {"rev-vdW-DF2": [0.69, 0.89, 1.08], "r²SCAN+rVV10": [0.68, 0.87, 1.06], "optB88-vdW": [0.66, 0.86, 1.05]}, "log10_rate_constant_per_s": {"rev-vdW-DF2": [11.5, 11.9, 12.1], "r²SCAN+rVV10": [11.3, 11.8, 12.0], "optB88-vdW": [11.2, 11.6, 11.9], "range": [0.3, 0.3, 0.2]}, "unbound_at_this_structure_or_too_weakly_bound_for_a_rate_in": ["RPBE"]}, "in_rev-vdW-DF2": {"bonded": "no bond to the slab", "bonds_to_the_slab_Å": "none, and the nearest contact is 2.70 Å", "own_bonds_Å": {"Cl1–H2": 1.32}, "bader_charge_e": -0.06, "bader_charges_e": {"Cl1": -0.33, "H2": 0.26}, "work_function_eV": {"clean": 4.92, "with_it": 5.08}, "largest_move_of_a_slab_atom_Å": 0.03, "wavenumbers_cm-1": "28 35 69 279 341 2444", "poses_and_their_eV_above_it_on_the_structures_mesh": [["no bond to the slab", 0.0], ["no bond to the slab", 0.06]], "structure_Å": "Cl1 0.00 0.00 2.66; H2 -0.93 0.05 1.72"}, "run_times": ["a search for a fragment's poses with the learned potential PET-MAD (92 atoms): 257 s on 16 vCPUs (AMD EPYC).", "relaxations with a learned potential, and not DFT (92 atoms): 4 s on one shared H100.", "rev-vdW-DF2 relaxation of a slab, 6 runs (90 to 92 atoms): 40 to 220 s each on 16 vCPUs (AMD EPYC, Intel Xeon).", "rev-vdW-DF2 single point on a slab, with a search for lower electronic states, 3 runs (90 to 92 atoms): 27 to 339 s each on 16 vCPUs (AMD EPYC).", "r²SCAN+rVV10 single point on a slab, with a search for lower electronic states, 2 runs (90 to 92 atoms): 126 to 172 s each on 16 vCPUs (AMD EPYC).", "optB88-vdW single point on a slab, with a search for lower electronic states, 2 runs (90 to 92 atoms): 44 to 52 s each on 16 vCPUs (AMD EPYC).", "RPBE single point on a slab, with a search for lower electronic states, 2 runs (90 to 92 atoms): 29 to 52 s each on 16 vCPUs (AMD EPYC).", "rev-vdW-DF2 force constants of an adsorbate by finite differences in the DFT code (92 atoms): 321 s on 16 vCPUs (AMD EPYC)."]}